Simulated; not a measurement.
{"formula": "La3MoO7", "space_group": "Pmn2_1", "property": "band gap and magnetic moments under pressure", "method": {"name": "r²SCAN+U (U = 2.7 eV on Mo), from cells of slightly less and more volume with the shape and atoms relaxed, at 0 K", "program": "dft", "known_error": "In our tests of r²SCAN on nine mostly stiff crystals without moments, the gap's dE/d ln V was on average 1.0 eV from the measured one and its dE/dP 7 meV per GPa, though a soft crystal's error per GPa can be many times that, and those tests say nothing of a magnet's slopes."}, "notes": ["The remaining notes are on the crystal's structure and ground state.", "The gap in r²SCAN+U may be too narrow, but a U on Mo or W can also open a gap in a crystal that is really a metal.", "r²SCAN+U can choose the wrong magnetic order, or give one to a crystal that really has none.", "A U can give moments to a compound with one d electron that really has none, as it does the metal SrVO₃, and VO₂, whose ions really pair.", "With a U, an order of the d orbitals can distort a crystal far more than it really does."], "caution": "Some of these results are doubtful; see the notes after them.", "structure": {"cell": {"a": 11.149, "b": 7.716, "c": 7.625}, "sites": [["La", "2a", 0, 0.2414, 0], ["La", "2a", 0, 0.7419, 0.0624], ["La", "4b", 0.2216, 0.499, 0.73], ["La", "4b", 0.2244, 0.9982, 0.3407], ["Mo", "2a", 0, 0.2534, 0.5319], ["Mo", "2a", 0, 0.7527, 0.5366], ["O", "2a", 0, 0.0043, 0.4631], ["O", "2a", 0, 0.5037, 0.6081], ["O", "4b", 0.12, 0.7139, 0.344], ["O", "4b", 0.1214, 0.2148, 0.7324], ["O", "4b", 0.1259, 0.7906, 0.7065], ["O", "4b", 0.1311, 0.4956, 0.0109], ["O", "4b", 0.1316, 0.9974, 0.0641], ["O", "4b", 0.1336, 0.2922, 0.3842]], "relaxed_in": "r²SCAN+U (U = 2.7 eV on Mo)", "starting_structure": "a calculated one from the Materials Project"}, "values": {"gap_slope_with_pressure_meV_per_GPa": 3.2, "gap_slope_with_log_volume_eV": -0.32, "least_direct_gap_slope_with_log_volume_eV": -0.32, "log_moment_slope_with_log_volume": 0.17, "hydrostatic_bulk_modulus_GPa": 99.5}, "ground_state": {"method": "r²SCAN+U", "program": "dft", "energy_above_hull_meV_per_atom": 6, "band_gap_eV": 1.25, "magnetic_order": "ferromagnetic", "kind_of_order_is_decided_in_this_method": false}, "notes_on_the_results": {"notes": ["With 2% less and more volume (steps of 0.02 in ln V), and the shape and atoms relaxed, in the same magnetic order, the pressure changes by +2.01 and −1.96 GPa, which is a bulk modulus of 99.5 GPa. Each 1% of volume changes a by 0.07%, b by 0.21% and c by 0.72%.", "The r²SCAN+U gap changes by +7 meV when squeezed and by −6 meV when stretched, so dE/d ln V is −0.32 eV and dE/dP is 3.2 meV per GPa.", "The gap stays direct, so the least direct gap has nearly the same slope.", "The integral of the spin density's size, which is 0.10 μB per atom, changes by −0.33% when squeezed and by +0.36% when stretched, so d ln m/d ln V is 0.17. The net moment doesn't change.", "A small strain leads to a lower energy, so the structure may be unstable, and these results are for it with its symmetry kept.", "A slope of under 1 eV in the volume is within the method's error, so even its sign is unsure.", "The remaining notes are on the crystal's structure and ground state.", "The crystal's relaxation began in space group Pnma with 44 atoms in the primitive cell, and didn't keep that symmetry.", "The crystal lies 6 meV per atom above another structure of this formula, one from the Materials Project in space group P2_12_12_1.", "The magnetic order is undecided, since the lowest states are too close to rank with confidence.", "The gap depends on the order: in r²SCAN+U and on the same k-points, another state, with opposed spins and no net moment, has a gap that is 0.10 eV wider."]}, "run_times": {"this_property": ["r²SCAN+U relaxation in a fixed cell, 6 runs (44 atoms, 72 k-points, spin-polarised): from 92 s (1 step) to 7.8 min (7 steps) on 16 vCPUs (AMD EPYC), summing to 30 min.", "r²SCAN+U single point with band energies, 3 runs (44 atoms, 72 k-points, bands at 33 k-points, spin-polarised): 2.0 to 2.5 min each on 16 vCPUs (AMD EPYC), summing to 6.9 min.", "Together these used 9.8 vCPU-hours."]}}